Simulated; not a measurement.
{"formula": "CaIrZnIn", "space_group": "Cmc2_1", "property": "relaxed structure and formation energy", "method": {"name": "r²SCAN", "program": "our DFT code", "known_error": "On alloys and other crystals with few anions or none in our tests, it missed measured formation enthalpies by 0.05 eV per atom and volumes by 1.5% on average. Its competing phases and elements may have used any of our builds. Put on one zero, their energies agreed within 0.13 meV per atom in nine of ten, but about one magnetic run in fifty ended in another state."}, "notes": ["A learned potential took the relaxation's first steps, and DFT finished it. No distortion of lower symmetry was looked for, except any that an order of spins or orbitals brings, so the crystal may be unstable against one.", "The values with spin–orbit coupling rest on a further run, with no atom moved. All the others leave it out. In our tests on six compounds, our DFT code and VASP differed by 0.01 eV per atom on average in the coupling's effect on the formation energy.", "The hull is built from a list of measured and predicted phases of these elements, in the same method. Most of those were relaxed by a learned potential and then loosely by DFT, which in a few left the potential's cell as it was.", "In our tests the cohesive energies of 22 transition metals missed by 0.4 eV per atom on average, and a compound carries its elements' errors in proportion.", "The states at the Fermi level are averaged over about 0.1 eV.", "The formation energy is relative to fcc Ca, fcc Ir, hcp Zn and tetragonal In.", "Our list of phases has no other structure of this formula, so none was compared."], "values": {"formation_energy_eV_per_atom": -0.449, "energy_above_hull_meV_per_atom": 64, "cohesive_energy_eV_per_atom": 3.72, "band_gap_eV": 0.0, "states_at_fermi_level_per_eV_per_atom": 0.55, "unenhanced_sommerfeld_coefficient_mJ_per_K2_per_mol_of_atoms": 1.29, "density_g_per_cm3": 8.31, "volume_Å3_per_atom": 20.61, "magnetic_order": "none", "formation_energy_with_spin_orbit_eV_per_atom": -0.436, "band_gap_with_spin_orbit_eV": 0.0, "states_at_fermi_level_with_spin_orbit_per_eV_per_atom": 0.54, "dimensions_of_bonding": 3, "is_polar": true, "nearest_neighbours_Å": {"Ir–Zn": 2.63, "Ir–In": 2.71, "Ca–Ir": 2.94}, "neighbours": {"Ca": "3 Ir (1 at 2.94 and 2 at 3.08 Å), 5 Zn (2 at 3.19, 1 at 3.22 and 2 at 3.54 Å) and 5 In (2 at 3.26 and 3 at 3.33 Å)", "Ir": "3 Zn (2 at 2.63 and 1 at 2.65 Å), 3 In at 2.71 Å and 3 Ca (1 at 2.94 and 2 at 3.08 Å)", "Zn": "3 Ir (2 at 2.63 and 1 at 2.65 Å), 4 In (1 at 2.97, 2 at 3.07 and 1 at 3.21 Å) and 5 Ca (2 at 3.19, 1 at 3.22 and 2 at 3.54 Å)", "In": "3 Ir at 2.71 Å, 4 Zn (1 at 2.97, 2 at 3.07 and 1 at 3.21 Å) and 5 Ca (2 at 3.26 and 3 at 3.33 Å)"}, "lowest_mixture_of_other_formulas": [{"formula": "CaIr2Zn3", "space_group": "P6/mmm", "share_of_atoms": 0.45, "formation_energy_eV_per_atom": -0.429, "structure_is_by_analogy": true}, {"formula": "CaIn2", "space_group": "P6_3/mmc", "share_of_atoms": 0.3, "formation_energy_eV_per_atom": -0.594, "structure_is_from": "the Materials Project"}, {"formula": "Ca2Ir3Zn", "space_group": "Pmna", "share_of_atoms": 0.15, "formation_energy_eV_per_atom": -0.571, "structure_is_from": "our own calculations"}, {"formula": "CaIrIn2", "space_group": "Pnma", "share_of_atoms": 0.1, "formation_energy_eV_per_atom": -0.56, "structure_is_from": "the Materials Project"}], "energy_above_that_mixture_meV_per_atom": 64}, "structure": {"cell": {"a": 4.223, "b": 10.37, "c": 7.529}, "sites": [["Ca", "4a", 0, 0.0684, 0], ["Ir", "4a", 0, 0.2151, 0.4855], ["Zn", "4a", 0, 0.3402, 0.7922], ["In", "4a", 0, 0.3599, 0.1854]], "relaxed_in": "r²SCAN", "before_relaxation": {"source": "a calculated one from the Open Quantum Materials Database", "space_group": "Cmc2_1", "cell": {"a": 4.256, "b": 10.391, "c": 7.598}, "sites": [["Ca", "4a", 0, 0.0691, 0], ["Ir", "4a", 0, 0.2158, 0.4865], ["Zn", "4a", 0, 0.3436, 0.7922], ["In", "4a", 0, 0.3619, 0.1869]]}}, "notes_on_the_results": {"notes": ["No lower state came from starting with parallel or opposed spins."]}, "run_times": {"relaxation_and_ground_state": ["The learned potential PET-MAD, first guess at the structure, which DFT may not use (8 atoms): 12 s on 4 vCPUs (AMD EPYC).", "Our DFT code, r²SCAN single point, 7 runs (8 atoms): from 15 s (72 k-points, spin-polarised) to 55 s (540 k-points) on 4 vCPUs, summing to 4.0 min.", "Our DFT code, r²SCAN single point, 5 runs (spin-polarised, light settings): from 11 s (8 atoms, 240 k-points) to 29 s (16 atoms, 150 k-points) on 16 vCPUs, summing to 96 s.", "Our DFT code, r²SCAN relaxation, 2 runs (8 atoms): 19 s (240 k-points, 7 steps) and 20 s (540 k-points, 5 steps) on 16 vCPUs (AMD EPYC).", "Our DFT code, r²SCAN single point with band energies (8 atoms, 288 k-points, bands at 244 k-points): 16 s on 16 vCPUs (AMD EPYC).", "Our DFT code, r²SCAN single point with density of states (8 atoms, 108 k-points, 864-point k-mesh for the density of states): 39 s on 4 vCPUs (Intel Xeon).", "Our DFT code, r²SCAN+SOC single point with density of states (8 atoms, 108 k-points, 864-point k-mesh for the density of states): 25 s on 16 vCPUs (AMD EPYC).", "Together these used 66 vCPU-minutes."]}}